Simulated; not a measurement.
{"formula": "Li3N", "space_group": "P6/mmm", "property": "how the gap and the moments change with volume and pressure", "method": {"name": "a calculation under pressure, starting from the crystal as relaxed in revPBE", "program": "our DFT code", "run_in": "revPBE", "as_run": ["Our DFT code calculated the response to pressure, in revPBE."], "in_general": "The crystal is held at 2% less and more volume, or 1% if its gap is narrow, with its shape and atoms relaxed, in the ground state's own method and magnetic order. The gap is that method's own, and not a hybrid's. No slope counts where the two sides differ widely, as when another band edge or spin state takes over. Our DFT code or VASP gives each cell's forces, stress, moments and levels. Our DFT code relaxes the atoms, and our own scripts do so for VASP, whose stress they correct for its cutoff. They also choose the cells and take differences."}, "values": {"gap's_slope_with_the_logarithm_of_the_volume_in_eV": -2.58, "gap's_slope_with_pressure_in_meV_per_GPa": 52.2, "least_direct_gap's_slope_with_the_logarithm_of_the_volume_in_eV": -2.81, "growth_of_the_moments_for_1%_more_volume_in_%": null, "bulk_modulus_under_hydrostatic_pressure_in_GPa": 49}, "structure": {"cell": {"a": 3.678, "c": 3.904}, "sites": [["Li", "1a", 0, 0, 0], ["Li", "2d", "1/3", "2/3", 0.5], ["N", "1b", 0, 0, 0.5]], "relaxed_in": "revPBE", "starting_structure": "a measured one from the Crystallography Open Database"}, "notes_on_the_results": {"notes": ["Our DFT code calculated the response to pressure, in revPBE.", "Under pressure: with 2% less and more volume (steps of 0.02 in ln V), and the shape and atoms relaxed, the pressure changes by +1.03 and −0.95 GPa, which is a bulk modulus of 49.4 GPa. Each 1% of volume changes a by 0.33% and c by 0.34%.", "The revPBE gap changes by +52 meV when squeezed and by −51 meV when stretched, so dE/d ln V is −2.58 eV and dE/dP is 52.2 meV per GPa.", "The least direct gap changes by +56 meV when squeezed and by −56 meV when stretched, so its dE/d ln V is −2.81 eV and its dE/dP is 56.8 meV per GPa."]}, "run_times": {"this_calculation": ["Our DFT code, revPBE relaxation in a fixed cell, 5 runs (4 atoms, 10×10×10 k-mesh, 1 step): 1 to 2 s each on 4 vCPUs (AMD EPYC), summing to 6 s.", "Our DFT code, revPBE single point with band energies, 3 runs (4 atoms, bands at 58 k-points): from 1 s (294 k-points) to 1 s (648 k-points) on 4 vCPUs (AMD EPYC), summing to 3 s.", "Together these used 36 vCPU-seconds."]}}